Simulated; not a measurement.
{"formula": "TeI4", "space_group": "P-1", "property": "electric field gradients and quadrupole couplings", "method": {"name": "r²SCAN+rVV10", "program": "dft", "known_error": "In our tests on 74 crystals, 83 quadrupole couplings of various elements lay typically 10% from the measured ones, and within 25% four times in five, though small ones can be far off."}, "notes": ["The gradients are for atoms at rest. Vzz is the tensor's principal value of largest size. A coupling is the size of eQVzz/h, for the isotope's tabulated quadrupole moment Q (Stone, IAEA, INDC(NDS)-0833, 2021). A site's number counts its element's sites in the structure's order.", "Spin–orbit coupling is left out, which can move the gradients at and beside Te and I. In our tests it moved some heavy elements' by next to nothing, and Bi's in Bi₂Se₃ by over half.", "The remaining notes are on the crystal's structure and ground state.", "With spin–orbit coupling a gap in r²SCAN+rVV10 is usually too narrow, so it needn't be nearer the real one than the gap without."], "caution": "Some of these results are doubtful; see the notes after them.", "values": {"sites": {"Te1": {"Vzz_1e21_V_per_m2": -9.66, "asymmetry": 0.17}, "Te2": {"Vzz_1e21_V_per_m2": -9.39, "asymmetry": 0.43}, "I1": {"Vzz_1e21_V_per_m2": 48.7, "asymmetry": 0.86, "Vzz_axis": "towards a neighbouring Te", "isotope": "127I", "quadrupole_coupling_size_MHz": 811, "highest_NQR_line_MHz": 219}, "I2": {"Vzz_1e21_V_per_m2": -3.83, "asymmetry": 0.46, "Vzz_axis": "at 79° to its shortest bond (to Te)", "isotope": "127I", "quadrupole_coupling_size_MHz": 63.8, "highest_NQR_line_MHz": 18.4}, "I3": {"Vzz_1e21_V_per_m2": 89.7, "asymmetry": 0.08, "Vzz_axis": "towards a neighbouring Te", "isotope": "127I", "quadrupole_coupling_size_MHz": 1493, "highest_NQR_line_MHz": 447}, "I4": {"Vzz_1e21_V_per_m2": 97.6, "asymmetry": 0.03, "Vzz_axis": "towards a neighbouring Te", "isotope": "127I", "quadrupole_coupling_size_MHz": 1624, "highest_NQR_line_MHz": 487}, "I5": {"Vzz_1e21_V_per_m2": 97.8, "asymmetry": 0.08, "Vzz_axis": "towards a neighbouring Te", "isotope": "127I", "quadrupole_coupling_size_MHz": 1627, "highest_NQR_line_MHz": 487}, "I6": {"Vzz_1e21_V_per_m2": 88.4, "asymmetry": 0.08, "Vzz_axis": "towards a neighbouring Te", "isotope": "127I", "quadrupole_coupling_size_MHz": 1471, "highest_NQR_line_MHz": 441}, "I7": {"Vzz_1e21_V_per_m2": -50.5, "asymmetry": 0.9, "Vzz_axis": "at 89° to its shortest bond (to Te)", "isotope": "127I", "quadrupole_coupling_size_MHz": 840, "highest_NQR_line_MHz": 226}, "I8": {"Vzz_1e21_V_per_m2": 95.2, "asymmetry": 0.02, "Vzz_axis": "towards a neighbouring Te", "isotope": "127I", "quadrupole_coupling_size_MHz": 1584, "highest_NQR_line_MHz": 475}}}, "structure": {"cell": {"a": 7.943, "b": 10.787, "c": 10.768, "alpha": 85.7, "beta": 71.47, "gamma": 71.84}, "sites": [["Te", "2i", -0.0013, 0.2173, 0.258], ["Te", "2i", 0.2819, 0.3592, 0.8511], ["I", "2i", 0.1237, 0.481, 0.6382], ["I", "2i", 0.1321, 0.6527, 0.9878], ["I", "2i", 0.1303, 0.1513, 0.4732], ["I", "2i", 0.1369, 0.9701, 0.1453], ["I", "2i", 0.3603, 0.1102, 0.7522], ["I", "2i", 0.3661, 0.7929, 0.619], ["I", "2i", 0.3876, 0.2651, 0.0916], ["I", "2i", 0.3749, 0.6059, 0.2768]], "relaxed_in": "r²SCAN+rVV10", "starting_structure": "a calculated one from the Open Quantum Materials Database"}, "ground_state": {"method": "r²SCAN+rVV10", "program": "dft", "energy_above_hull_meV_per_atom": 0, "magnetic_order": "none"}, "notes_on_the_results": {"notes": ["By Löwdin's projections, I4's p orbital along the axis of Vzz holds 1.27 electrons, and the two across it 1.93 each on average; I5's p orbital along the axis of Vzz holds 1.26 electrons, and the two across it 1.93 each on average; I8's p orbital along the axis of Vzz holds 1.28 electrons, and the two across it 1.93 each on average. These counts move charge from anions to cations, so they compare only between sites with like neighbours, and to about 0.03 electron. In our tests such counts followed large changes of a gradient, but not always those of about 10%.", "Where the asymmetry is near 1, Vzz's sign and axis say little.", "The remaining notes are on the crystal's structure and ground state.", "The ground state's band edges weren't searched for again with spin–orbit coupling, so its gap with that may be too wide.", "In our tests on crystals of molecules, so narrow a gap in r²SCAN+rVV10 was typically 25 to 40% narrower than HSE06's, which may itself be too narrow."]}, "run_times": {"this_property": ["r²SCAN+rVV10 single point with electric field gradients (20 atoms, 60 k-points): 63 s on 16 vCPUs (Intel Xeon).", "r²SCAN+rVV10 single point (20 atoms, 60 k-points): 57 s on 16 vCPUs (Intel Xeon).", "Together these used 32 vCPU-minutes."]}}